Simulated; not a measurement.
{"formula": "Cs2CdSnF6", "space_group": "P4/mmm", "property": "refractive index and optical absorption", "method": {"name": "r²SCAN by independent particles, moved to HSE06's gap, without excitons, local fields, phonons or spin–orbit coupling", "program": "dft", "known_error": "In our tests on 54 crystals with direct gaps over 1.2 eV, it missed the refractive index measured below the gap by 3% on average, while Abbe numbers were about a quarter too high, and absorption near the edge was often only half the measured."}, "notes": ["The onsets share the error of HSE06's gap. In our tests on 31 oxides and halides of Zn, Cd, Ga, In, Ge, Sn or Sb, HSE06's gap was nearly always narrower than the measured one, by 0.55 eV on average.", "The remaining notes are on the crystal's structure and ground state.", "The gap of a halide in r²SCAN is typically 25 to 35% too narrow, by our tests."], "caution": "Some of these results are doubtful; see the notes after them.", "structure": {"cell": {"a": 4.616, "c": 9.204}, "sites": [["Cs", "2g", 0, 0, 0.2374], ["Cd", "1c", 0.5, 0.5, 0], ["Sn", "1d", 0.5, 0.5, 0.5], ["F", "2e", 0, 0.5, 0.5], ["F", "2f", 0, 0.5, 0], ["F", "2h", 0.5, 0.5, 0.2374]], "relaxed_in": "r²SCAN", "starting_structure": "a calculated one from the Alexandria database"}, "values": {"refractive_index_at_long_wavelengths": 1.73, "electronic_permittivity": 2.98, "refractive_index_at_589_nm": 1.78, "refractive_index_at_589_nm_by_polarisation": {"across c": 1.79, "along c": 1.77}, "birefringence_at_long_wavelengths": 0.014, "birefringence_at_589_nm": 0.025, "abbe_number": null, "onset_of_direct_absorption_at_1_per_μm_eV": 3.3, "onset_above_band_gap_eV": 1.35, "onset_of_direct_absorption_at_10_per_μm_eV": 3.51, "direct_absorption_at_589_nm_per_μm": 0, "efficiency_of_an_ideal_solar_cell_0.5_μm_thick_by_direct_absorption_percent": 1.2}, "ground_state": {"method": "r²SCAN", "program": "dft", "energy_above_hull_meV_per_atom": 75, "magnetic_order": "none"}, "notes_on_the_results": {"notes": ["Every transition is moved up by 0.60 eV, which makes the least direct gap 3.30 eV, as in HSE06. The band gap in HSE06 is 1.95 eV, and without phonons nothing is absorbed between the two.", "The transition across r²SCAN's least direct gap, at M, is allowed: its Kane energy 2|p|²/m is 4.73 eV, as a mean over polarisations (7.1 across c and 0.00 along c). That is summed over the 2 transitions within about 0.03 eV of the lowest.", "The polarisations' onsets lie close together: their spread, from where one reaches 1 per μm to where all do, is 0.04 eV.", "Up to 10 eV, the mean ε₂, smoothed by 0.1 eV, has peaks of 3.1 at 5.1 eV and 1.7 at 9.0 eV.", "The mean index rises by 0.0542 from 656 to 486 nm, for an Abbe number of 14.5, which doesn't count, since with phonons the crystal would absorb some of that light across its indirect gap.", "Sunlight (AM1.5G) offers 15.6 mA/cm² above the band gap of 1.95 eV, of which a film 500 nm thick on a mirror, with no reflection at its front, absorbs 0.8 by direct transitions. With only the radiative loss of a perfect absorber with that gap, a film's efficiency would be 1.2%. With so indirect a gap a real film also absorbs with a phonon's help, as silicon does, and could be far more efficient.", "Spin–orbit coupling, which is left out, narrows the least direct gap by 0.25 eV, and may move the onsets by as much."]}, "run_times": {"this_property": ["HSE06 single point (10 atoms, 64 k-points): 17 s on 16 vCPUs (Intel Xeon).", "r²SCAN single point with independent-particle optics (10 atoms, 100 k-points, 50-point k-mesh for the optics, 86 bands, k·p interpolation between the k-points): 51 s on 4 vCPUs (Intel Xeon).", "r²SCAN single point with independent-particle optics (10 atoms, 100 k-points, 1 k-point for the optics, 19 empty bands): 15 s on 4 vCPUs (Intel Xeon).", "Together these used 8.9 vCPU-minutes."]}}